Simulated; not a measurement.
{"formula": "Li2CaEuF8", "space_group": "I-4", "property": "relaxed structure and formation energy", "method": {"name": "r²SCAN", "program": "dft", "known_error": "On oxides and halides in our tests, it missed measured formation enthalpies by 0.07 eV per atom and volumes by 1% on average. Its competing phases and elements may have used any of our builds. Put on one zero, their energies agreed within 0.13 meV per atom in nine of ten, but about one magnetic run in fifty ended in another state."}, "notes": ["A learned potential took the relaxation's first steps, and DFT finished it. No distortion of lower symmetry was looked for, except any that an order of spins or orbitals brings, so the crystal may be unstable against one.", "The hull is built from a list of measured and predicted phases of these elements, in the same method. Most of those were relaxed by a learned potential and then loosely by DFT, which in a few left the potential's cell as it was.", "A label such as Li1 counts that element's sites, in the structure's order.", "Our list of phases has no other structure of this formula, so none was compared.", "r²SCAN puts Eu's filled 4f levels too high, which narrows the gap of a compound of divalent Eu or closes it, and its volume can be 5% too small. It also binds trivalent Eu too weakly, by about 0.6 eV for each Eu atom beyond its usual error, in our test against measurement.", "Beside the open 4f shell of trivalent Ce, Eu or Yb, the gap in r²SCAN usually opens at the 4f levels, and was 4 to 8 times too narrow in our tests on five oxides.", "r²SCAN can choose the wrong magnetic order, or give one to a crystal that really has none."], "caution": "Some of these results are doubtful; see the notes after them.", "values": {"formation_energy_eV_per_atom": -3.42, "energy_above_hull_meV_per_atom": 36, "cohesive_energy_eV_per_atom": 4.62, "band_gap_eV": 0.07, "gap_is_direct": false, "least_direct_gap_eV": 0.18, "density_g_per_cm3": 4.1, "volume_Å3_per_atom": 12.08, "magnetic_order": "ferromagnetic", "kind_of_order_is_decided_in_this_method": true, "net_moment_μB_per_formula_unit": 5.0, "dimensions_of_bonding": 3, "is_polar": false, "nearest_neighbours_Å": {"Li–F": 1.89, "Eu–F": 2.23, "Ca–F": 2.32}, "neighbours": {"Li1": "4 F at 1.89 Å [LiF₄ tetrahedron, angles 105 to 118°]", "Li2": "4 F at 1.90 Å [LiF₄ tetrahedron, angles 103 to 124°]", "Ca": "8 F (4 at 2.32 and 4 at 2.35 Å) [CaF₈ triangular dodecahedron]", "Eu": "8 F (4 at 2.23 and 4 at 2.28 Å) [EuF₈ triangular dodecahedron]", "F1": "1 Li at 1.89 Å, 1 Eu at 2.28 Å and 1 Ca at 2.32 Å", "F2": "1 Li at 1.90 Å, 1 Eu at 2.23 Å and 1 Ca at 2.35 Å"}, "shortest_distances_of_other_pairs_Å": {"Li–Ca": 3.65, "Li–Eu": 3.65, "Li–Li": 3.75, "Ca–Eu": 3.75}, "lowest_mixture_of_other_formulas": [{"formula": "LiEuF4", "space_group": "I4_1/a", "share_of_atoms": 0.5, "formation_energy_eV_per_atom": -3.724, "structure_is_by_analogy": true}, {"formula": "CaF2", "space_group": "Fm-3m", "share_of_atoms": 0.25, "formation_energy_eV_per_atom": -4.245, "structure_is_from": "the Materials Project"}, {"formula": "LiF", "space_group": "Fm-3m", "share_of_atoms": 0.167, "formation_energy_eV_per_atom": -3.171, "structure_is_from": "the Materials Project"}, {"formula": "F2", "space_group": "C2/c", "share_of_atoms": 0.083, "formation_energy_eV_per_atom": -0.048, "structure_is_from": "the Materials Project"}], "energy_above_that_mixture_meV_per_atom": 36}, "structure": {"cell": {"a": 5.16, "c": 10.889}, "sites": [["Li", "2a", 0, 0, 0], ["Li", "2c", 0, 0.5, 0.25], ["Ca", "2b", 0, 0, 0.5], ["Eu", "2d", 0, 0.5, 0.75], ["F", "8g", 0.1627, 0.2693, 0.911], ["F", "8g", 0.1741, 0.7749, 0.3319]], "relaxed_in": "r²SCAN", "before_relaxation": {"source": "a calculated one from the Alexandria database", "space_group": "I-4", "cell": {"a": 5.283, "c": 11.03}, "sites": [["Li", "2a", 0, 0, 0], ["Li", "2c", 0, 0.5, 0.25], ["Ca", "2b", 0, 0, 0.5], ["Eu", "2d", 0, 0.5, 0.75], ["F", "8g", 0.1671, 0.2675, 0.9112], ["F", "8g", 0.1735, 0.7721, 0.3347]]}}, "notes_on_the_results": {"notes": ["Through its 4 F, each Li shares corners with 4 Ca and 4 Eu. Through its 8 F, Ca shares edges with 4 Eu, and corners with 8 Li. Through its 8 F, Eu shares edges with 4 Ca, and corners with 8 Li.", "The formation energy is relative to bcc Li, fcc Ca, distorted bcc Eu (antiferromagnetic in r²SCAN) and F₂ molecules.", "Its Eu has a moment of about 6 μB, which marks it as trivalent, or nearly so. The real trivalent ion has no moment in its ground state, since its orbital moment, which is left out here, cancels its spin. r²SCAN also puts its one empty majority-spin 4f level at or just above the Fermi level, which closes any real gap or makes it far too narrow.", "A distortion to a lower symmetry strains the crystal by up to 1.2% and shifts atoms by up to 0.07 Å, which is averaged out in the structure that is given. Before that averaging, Eu has 8 F (2 at 2.22, 4 at 2.24 and 2 at 2.31 Å).", "The band gap is indirect, from the zone-boundary point k = (0, 0, 1) to the zone-boundary point k = (0.5, 0.5, 0). Both edges of the gap belong to the majority spin. The least direct gap within one spin lies at the zone-boundary point k = (0.5, 0.5, 0). Here k is in the reciprocal axes of the conventional cell."]}, "run_times": {"relaxation_and_ground_state": ["The learned potential PET-OMat, first guess at the structure, which DFT may not use (12 atoms): 13 s on 4 vCPUs (AMD EPYC).", "r²SCAN single point, 4 runs (12 atoms, spin-polarised): from 55 s (75 k-points) to 89 s (200 k-points, light settings) on 4 vCPUs (Intel Xeon), summing to 4.7 min.", "r²SCAN single point, 2 runs (spin-polarised): 32 s (24 atoms, 100 k-points, light settings) and 59 s (12 atoms, 600 k-points) on 16 vCPUs (Intel Xeon).", "r²SCAN relaxation (12 atoms, 245 k-points, spin-polarised, 8 steps): 1.8 min on 16 vCPUs (Intel Xeon).", "r²SCAN single point, 13 runs (spin-polarised): from 7 s (12 atoms, 180 k-points, light settings) to 74 s (24 atoms, 128 k-points) on 16 vCPUs, summing to 6.8 min.", "r²SCAN single point, 2 runs (12 atoms, 128 k-points, spin-polarised, light settings): 30 s each on 4 vCPUs (Intel Xeon).", "r²SCAN relaxation, 4 runs (spin-polarised): from 34 s (24 atoms, 60 k-points, 6 steps) to 82 s (12 atoms, 256 k-points, 8 steps) on 16 vCPUs (Intel Xeon), summing to 3.7 min.", "r²SCAN single point with band energies, 2 runs (12 atoms, 600 k-points, spin-polarised): 36 s (bands at 39 k-points) and 81 s (bands at 431 k-points) on 16 vCPUs (Intel Xeon).", "Together these used 4.6 vCPU-hours."]}}